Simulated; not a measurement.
{"formula": "Ge3N4", "space_group": "Fd-3m", "property": "relaxed structure and ground state", "method": {"name": "PBE", "program": "dft", "in_general": "The crystal is relaxed with density functional theory in a plane-wave PAW code, using PBE, a GGA functional, with spin. DFT starts from a learned potential's guess (PET-MAD or PET-OMat) where that lies near the starting structure, and from the starting structure too where the guess goes far. A few collinear magnetic orders are tried wherever a moment survives, and the relaxation keeps the starting symmetry unless such an order lowers it. All this is at 0 K, for perfectly ordered crystals, without zero-point energy, spin–orbit coupling, a Hubbard U or long-range dispersion forces."}, "structure": {"origin_choice": 2, "cell": {"a": 8.313}, "sites": [["Ge", "8a", 0.125, 0.125, 0.125], ["Ge", "16d", 0.5, 0.5, 0.5], ["N", "32e", 0.2582, 0.2582, 0.2582]], "relaxed_in": "PBE", "starting_structure": "a calculated one from the Materials Project", "before_relaxation": {"space_group": "Fd-3m", "origin_choice": 2, "cell": {"a": 8.312}, "sites": [["Ge", "8a", 0.125, 0.125, 0.125], ["Ge", "16d", 0.5, 0.5, 0.5], ["N", "32e", 0.2582, 0.2582, 0.2582]]}}, "values": {"volume_Å3_per_atom": 10.26, "density_g_per_cm3": 6.33, "formation_energy_eV_per_atom": 0.101, "band_gap_eV": 1.87, "least_direct_gap_eV": 1.88, "magnetic_order": "none"}, "notes_on_the_results": {"notes": ["Relaxed Ge₃N₄: space group Fd-3m, 14 atoms in the primitive cell, 10.26 Å³ per atom, 6.33 g/cm³", "Neighbours: Ge1 has 4 N at 1.92 Å [GeN₄ tetrahedron]. Ge2 has 6 N at 2.01 Å [GeN₆ octahedron, angles 86 to 94°]. N has 4 Ge (1 at 1.92 and 3 at 2.01 Å). The shortest Ge–Ge distance is 2.94 Å.", "Formation energy: 0.101 eV per atom, from Ge (space group Fd-3m) and N₂ molecules.", "Magnetism: no moments survive from a start with parallel spins.", "Band gap (PBE): 1.87 eV, indirect, from a point near k = (0.56, 0.56, 0) to Γ. The least direct gap is 1.88 eV, at Γ. Here k is in the reciprocal axes of the conventional cell."]}, "run_times": {"this_calculation": ["PBE single point, 2 runs (14 atoms): 7 s (4×4×4 k-mesh, spin-polarised) and 7 s (7×7×7 k-mesh) on 4 vCPUs (AMD EPYC).", "PBE relaxation (14 atoms, 4×4×4 k-mesh, 5 steps): 21 s on 4 vCPUs (AMD EPYC).", "PBE single point with band energies, 2 runs (14 atoms, 4×4×4 k-mesh): 3 s (bands at 9 k-points) and 5 s (bands at 33 k-points) on 4 vCPUs (AMD EPYC).", "Together these used 2.9 vCPU-minutes."]}}